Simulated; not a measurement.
{"formula": "Cu6ZnGa2", "space_group": "C2/m", "property": "optical response and colour of a metal", "method": {"name": "r²SCAN", "program": "dft", "known_error": "In our tests on 21 metals, its reflectance near 633 nm missed the measured one by 4 percentage points in the median, but by 19 to 28 in copper, TiN and AuAl₂, and in an earlier test by 38 in VN."}, "notes": ["The spectrum is that of independent particles, without local fields or spin–orbit coupling. The free electrons' damping isn't calculated, but taken as 0.1 eV. The transitions between bands are smeared by 0.1 eV, and their lifetimes, which would smooth peaks and dips, are left out.", "A reflectance is a flat surface's at normal incidence, and the colour is that of its mirror reflection in daylight. They and ε are means over polarisations. The film is free-standing and has that mean ε, and the sunlight is AM1.5G. The sphere is far smaller than the wavelength, and a value for a range is a mean over photon energy.", "r²SCAN puts the filled d bands of Cu too high, so any transitions from them begin too low, in a true metal by some tenths of an eV.", "The lowest plasmon is taken as the first energy at which ε₁ rises through zero with an ε₂ under 2, or under 5 if that zero is sharp. The strongest peak of energy loss can lie far higher. Over 8 eV ε₁ often grazes zero, so the plasmon can be many eV wide, and another zero could have counted. Its energy hasn't been tested against measurement."], "values": {"unscreened_plasma_energy_of_free_electrons_eV": 8.38, "least_unscreened_plasma_energy_over_polarisations_eV": 7.54, "polarisation_of_plasmon_and_onset": "in the direction in which the crystal conducts best", "lowest_plasmon_eV": 14.79, "interband_onset_eV": null, "reflectance_percent": {"450 nm": 57, "550 nm": 67, "633 nm": 72, "650 nm": 73}, "permittivity_at_633_nm": {"ε1": -14, "ε2": 12}, "interband_ε2": {"0.5 eV": 54, "0.75 eV": 34, "1 eV": 16, "1.25 eV": 10, "1.5 eV": 8.5, "2 eV": 11, "3 eV": 10, "5 eV": 7.1}, "plasmonic_quality_−ε1/ε2_at_633_nm": 1.1, "colour_CIELAB": {"L*": 86, "a*": 1, "b*": 9, "C*": 9}, "sunlight_absorbed_by_an_opaque_piece_percent": 22, "daylight_through_a_10_nm_film_percent": 32, "width_of_hyperbolic_range_eV": 0.0, "absorption_of_a_small_sphere_in_water_um2_per_um3": {"400 to 700 nm": 20, "700 to 1350 nm": 2.1}, "mean_interband_ε2_from_800_to_2500_nm": 22}, "structure": {"cell": {"a": 11.228, "b": 3.539, "c": 5.901, "beta": 108.75}, "sites": [["Cu", "4i", 0.2213, 0, 0.3353], ["Cu", "4i", 0.335, 0, -0.0021], ["Cu", "4i", 0.4466, 0, 0.667], ["Zn", "2a", 0, 0, 0], ["Ga", "4i", 0.1199, 0, 0.6705]], "relaxed_in": "r²SCAN", "starting_structure": "a calculated one from the Alexandria database"}, "ground_state": {"method": "r²SCAN", "program": "dft", "energy_above_hull_meV_per_atom": 24, "magnetic_order": "none"}, "notes_on_the_results": {"notes": ["The free electrons' plasma energy is 8.38 eV (9.1 along b, 8.5 at 32° from a and 7.5 at 51° from c). The plasmon is given for light polarised in the direction in which the crystal conducts best. With the transitions between bands, the lowest plasmon lies at 14.79 eV, where that polarisation's ε₁ rises through zero and ε₂, with the free electrons' part, is 1.1.", "Up to 8 eV, the mean ε₂ of the transitions between bands has a local peak of 11 at 2.0 eV. For light polarised in the direction in which the crystal conducts best, the ε₂ of the transitions between bands is already over 1 at 0.3 eV, the lowest energy that is looked at, so no onset is given. A clear window, in which it stays under 1 just above the plasmon, is looked for only where the plasmon lies under 5 eV.", "At 633 nm, by axis, ε is −17 + 12i at 48° from a, −14 + 12i along b and −10 + 12i at 29° from c. Depending on the polarisation, the reflectance runs from 66 to 77%, a contrast of 11 points.", "The absorption of a small sphere of it in water has no strong, clear peak between 0.5 and 5 eV, but rises to 72 μm² per μm³ by 5 eV. The sphere's plasmon needs ε₁ near −3.5 and a small ε₂."]}, "run_times": {"this_property": ["r²SCAN single point with independent-particle optics (9 atoms, 576 k-points, 114 bands, k·p interpolation between the k-points): 2.0 min on 4 vCPUs (AMD EPYC)."]}}